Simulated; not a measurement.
{"formula": "K2MnNb6Cl18", "space_group": "R-3", "property": "electronic permittivity and Born charges", "method": {"name": "HSE06 perturbation theory, with the ions held, on the structure from r²SCAN+U (U = 1.7 eV on Mn), in its magnetic order", "program": "dft", "known_error": "In our tests of HSE06 on 15 magnetic insulators, beside four in which it gave no value or didn't finish, the electronic permittivity was typically 6% from the measured one, and no crystal's mean error was much over 10%, except in two compounds of Eu, whose values were 20 and 51% too high."}, "notes": ["The indices and the reflectance, at normal incidence, hold well below the gap and above the vibrations, and the polarisability is by Clausius and Mossotti's relation. A single permittivity is a mean over directions, and the single index and the reflectance follow from the mean electronic permittivity. The principal indices are listed lowest first, and the birefringence is their spread.", "Tensors have x along a and y in the plane of a and b, and a Born tensor is that of the atom at its site's listed position, with a row for each direction of the field. An element's sites are numbered in the structure's order.", "The structure's stability wasn't tested in HSE06.", "The remaining notes are on the crystal's structure and ground state.", "In our tests on five chlorides and bromides, the gap in r²SCAN with a U was up to 1.5 eV too narrow.", "r²SCAN+U can choose the wrong magnetic order, or give one to a crystal that really has none."], "caution": "Some of these results are doubtful; see the notes after them.", "structure": {"cell": {"a": 9.226, "c": 25.384}, "sites": [["K", "6c", 0, 0, 0.2775], ["Mn", "3a", 0, 0, 0], ["Nb", "18f", 0.0426, 0.2007, 0.5469], ["Cl", "18f", 0.0293, 0.2436, 0.9413], ["Cl", "18f", 0.0496, 0.2355, 0.389], ["Cl", "18f", 0.0504, 0.2445, 0.1675]], "relaxed_in": "r²SCAN+U (U = 1.7 eV on Mn)", "starting_structure": "a calculated one from the Materials Project"}, "values": {"electronic_permittivity": 4.41, "refractive_index": 2.1, "principal_refractive_indices": [2.094, 2.102, 2.102], "birefringence": 0.007, "reflectance_below_the_gap": 0.126, "electronic_polarisability_Å3_per_formula_unit": 79.2, "electronic_permittivity_tensor": [[4.42, 0, 0], [0, 4.42, 0], [0, 0, 4.39]], "born_charges_e": [{"site": "K", "mean": 1.48, "tensor": [[1.43, 0.07, 0], [-0.07, 1.43, 0], [0, 0, 1.56]]}, {"site": "Mn", "mean": 3.2, "tensor": [[3.0, -0.82, 0], [0.82, 3.0, 0], [0, 0, 3.6]]}, {"site": "Nb", "mean": 1.99, "tensor": [[1.48, -0.34, -0.26], [-0.44, 2.58, 0.84], [-0.28, 0.89, 1.92]]}, {"site": "Cl1", "mean": -1.41, "tensor": [[-1.74, 0.48, -0.97], [0.31, -1.01, 0.44], [-0.9, 0.47, -1.47]]}, {"site": "Cl2", "mean": -0.8, "tensor": [[-0.38, 0.08, -0.18], [0.03, -0.79, 0.67], [-0.07, 0.62, -1.23]]}, {"site": "Cl3", "mean": -0.8, "tensor": [[-0.31, -0.3, 0.12], [-0.2, -1.77, 0.22], [0.08, 0.05, -0.33]]}]}, "ground_state": {"method": "r²SCAN+U", "program": "dft", "energy_above_hull_meV_per_atom": 0, "magnetic_order": "ferromagnetic", "kind_of_order_is_decided_in_this_method": false}, "notes_on_the_results": {"notes": ["Where the gap without exact exchange is narrow or closed, as it is here, HSE06's electronic permittivity can be far off.", "The remaining notes are on the crystal's structure and ground state.", "The magnetic order is undecided, since the lowest states are too close to rank with confidence. The spins lie 9.2 Å or more apart and hardly couple, so they would be paramagnetic at all but the lowest temperatures."]}, "run_times": {"this_property": ["HSE06 single point (27 atoms, 16 k-points, spin-polarised): 45 s on 16 vCPUs (Intel Xeon).", "HSE06 DFPT permittivity and Born charges with their ground state (27 atoms, 16 k-points, further k-points of its own for the field's response, spin-polarised): 22 min on 32 vCPUs (Intel Xeon).", "Together these used 12 vCPU-hours."]}}